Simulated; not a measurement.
{"formula": "TiV3Ga2C2", "space_group": "P3m1", "property": "orbital make-up of the electronic states", "method": {"name": "r²SCAN, with Löwdin's projections of the states", "program": "our DFT code", "known_error": "In our tests on 61 crystals, our DFT code and VASP agreed within 0.05 eV on a centre and 1 point on a share nine times in ten, but another choice of orbitals often changes a share by 10 to 60% of itself, and typically moves a centre by 0.1 eV, or by 0.3 for an early metal's d and 0.7 for a metal's p."}, "notes": ["Our DFT code projects the states on free atoms' orbitals, made orthogonal by Löwdin's method, and our own script averages over energy, so counts and shares are approximate.", "A shell's centre is the mean energy of the middle 80% of its filled states, over all its element's atoms, and its marks are the means around their 10% and 90% points. Its count includes its share of the bonds, so a formally empty shell has one too.", "Energies are from the Fermi level, and states are counted down to −17 eV. A shell may have gaps between its marks, so its centre is a mean and needn't be a level. Weight in a distant band can pull a mark far out, and the centre too.", "Densities of states are of both spins, and are converged to about 5%, except beside narrow peaks and in dips. Those at the Fermi level are averaged over about 0.1 eV, so beside a steep edge they take in its tail.", "The rest of the states lies in shells that aren't named, such as most elements' outer s, or in no orbital, as between the atoms. Most metals' empty p shells aren't projected on, so their neighbours' counts and shares take in part of that weight."], "structure": {"cell": {"a": 2.945, "c": 12.966}, "sites": [["Ti", "1a", 0, 0, 0], ["V", "1a", 0, 0, 0.3321], ["V", "1b", "1/3", "2/3", 0.4998], ["V", "1b", "1/3", "2/3", 0.8227], ["Ga", "1a", 0, 0, 0.6611], ["Ga", "1b", "1/3", "2/3", 0.1706], ["C", "1c", "2/3", "1/3", 0.4156], ["C", "1c", "2/3", "1/3", 0.9072]], "relaxed_in": "r²SCAN", "starting_structure": "a calculated one, made by putting other elements into a structure from the Materials Project or the Crystallography Open Database and relaxing it with the learned potential PET-OMat"}, "values": {"filled_shells": {"Ti 3d": {"electrons_per_atom": 2.9, "centre_eV": -2.65, "lower_mark_eV": -7.1, "upper_mark_eV": -0.5}, "V 3d": {"electrons_per_atom": 3.9, "centre_eV": -2.63, "lower_mark_eV": -6.5, "upper_mark_eV": -0.5}, "Ga 4s": {"electrons_per_atom": 1.2, "centre_eV": -6.48, "lower_mark_eV": -9.5, "upper_mark_eV": -3.0}, "Ga 4p": {"electrons_per_atom": 2.3, "centre_eV": -3.33, "lower_mark_eV": null, "upper_mark_eV": -1.3}, "C 2p": {"electrons_per_atom": 3.3, "centre_eV": -4.44, "lower_mark_eV": -5.9, "upper_mark_eV": -3.0}}, "states_at_the_fermi_level_per_eV_per_atom": 0.44, "mean_states_per_eV_per_atom_in_ranges_from_the_fermi_level": {"−1.5 to 0 eV": 0.45, "−0.3 to 0 eV": 0.44, "0 to 0.3 eV": 0.58, "0 to 1.5 eV": 0.77}, "shares_at_the_fermi_level_percent": {"V 3d": 71, "Ti 3d": 16, "Ga 4p": 7, "C 2p": 2, "the rest": 2}, "states_at_the_fermi_level_per_eV_per_atom_of_its_element": {"Ti 3d": 0.57, "V 3d": 0.83, "Ga 4s": 0.005, "Ga 4p": 0.13, "C 2p": 0.038}}, "ground_state": {"method": "r²SCAN", "program": "our DFT code", "energy_above_hull_meV_per_atom": 2, "magnetic_order": "none"}, "notes_on_the_results": {"notes": ["Part of Ga 4p lies far down, among the s bands, which pull its lower mark down to −8.0 eV, so that isn't given as a value.", "Within 1.5 eV of the Fermi level the density of states, per eV and atom and averaged over about 0.1 eV, is highest (1.47) at the upper end of that range. Within 1.5 eV of the Fermi level it is lowest (0.35) at −0.85 eV."]}, "run_times": {"this_property": ["Our DFT code, r²SCAN single point with density of states (8 atoms, 588 k-points, 3,380-point k-mesh for the density of states): 18 s on 16 vCPUs (AMD EPYC)."]}}